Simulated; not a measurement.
{"formula": "Li2MgIn", "space_group": "Fm-3m", "property": "optical response and colour of a metal", "method": {"name": "r²SCAN", "program": "dft", "known_error": "In our tests on 21 metals, its reflectance near 633 nm missed the measured one by 4 percentage points in the median, but by 19 to 28 in copper, TiN and AuAl₂, and in an earlier test by 38 in VN."}, "notes": ["The spectrum is that of independent particles, without local fields or spin–orbit coupling. The free electrons' damping isn't calculated, but taken as 0.1 eV. The transitions between bands are smeared by 0.1 eV, and their lifetimes, which would smooth peaks and dips, are left out.", "A reflectance is a flat surface's at normal incidence, and the colour is that of its mirror reflection in daylight. They and ε are means over polarisations. The film is free-standing and has that mean ε, and the sunlight is AM1.5G. The sphere is far smaller than the wavelength, and a value for a range is a mean over photon energy. The dip is the lowest clear local minimum from 390 to 750 nm, and its place is only rough.", "The lowest plasmon is taken as the first energy at which ε₁ rises through zero with an ε₂ under 2, or under 5 if that zero is sharp. The strongest peak of energy loss can lie far higher. Over 8 eV ε₁ often grazes zero, so the plasmon can be many eV wide, and another zero could have counted. Its energy hasn't been tested against measurement.", "The remaining notes are on the crystal's structure and ground state.", "A real form can lie above another if it is made at high pressure or temperature. DFT can also misrank two forms, as r²SCAN puts rutile above anatase, and hcp Co above bcc."], "structure": {"cell": {"a": 6.675}, "sites": [["Li", "8c", 0.25, 0.25, 0.25], ["Mg", "4a", 0, 0, 0], ["In", "4b", 0.5, 0.5, 0.5]], "relaxed_in": "r²SCAN", "starting_structure": "a calculated one from the Materials Project"}, "values": {"unscreened_plasma_energy_of_free_electrons_eV": 6.72, "lowest_plasmon_eV": 11.19, "interband_onset_eV": null, "reflectance_percent": {"450 nm": 77, "550 nm": 72, "633 nm": 54, "650 nm": 50}, "permittivity_at_633_nm": {"ε1": 8.6, "ε2": 26}, "dip_in_reflectance": {"wavelength_nm": 690, "reflectance_percent": 47}, "interband_ε2": {"0.5 eV": 27, "0.75 eV": 19, "1 eV": 5.8, "1.25 eV": 8.2, "1.5 eV": 14, "2 eV": 29, "3 eV": 7.6, "5 eV": 2.5}, "colour_CIELAB": {"L*": 86, "a*": -9, "b*": -6, "C*": 11}, "sunlight_absorbed_by_an_opaque_piece_percent": 30, "daylight_through_a_10_nm_film_percent": 12, "absorption_of_a_small_sphere_in_water_um2_per_um3": {"400 to 700 nm": 11, "700 to 1350 nm": 7.4}, "mean_interband_ε2_from_800_to_2500_nm": 14}, "ground_state": {"method": "r²SCAN", "program": "dft", "energy_above_hull_meV_per_atom": 23, "magnetic_order": "none"}, "notes_on_the_results": {"notes": ["The mean ε₁ first rises through zero at 1.70 eV, but with an ε₂ of 15 that is too damped to count as a plasmon. The lowest zero that is sharp, or has little loss, is the plasmon at 11.19 eV.", "Up to 8 eV, the mean ε₂ of the transitions between bands has a local peak of 39 at 2.2 eV. It is already over 1 at 0.3 eV, the lowest energy that is looked at, so no onset is given. A clear window, in which it stays under 1 just above the plasmon, is looked for only where the plasmon lies under 5 eV.", "Between 0.5 and 5 eV, a small sphere of it in water absorbs with its most prominent peak at 1.64 eV, where its cross-section for each volume is 12 μm² per μm³ and ε is −1.7 + 15i. By 5 eV that cross-section has risen further, to 177. The sphere's plasmon needs ε₁ near −3.5 and a small ε₂.", "The remaining notes are on the crystal's structure and ground state.", "The crystal lies 23 meV per atom above another structure of this formula, one built by analogy with a form of Li₂MgSi, in space group P-43m."]}, "run_times": {"this_property": ["r²SCAN single point with independent-particle optics (4 atoms, 9×9×9 k-mesh, 23 empty bands): 21 s on 4 vCPUs (AMD EPYC)."]}}